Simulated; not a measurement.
{"formula": "MoPt", "space_group": "Amm2", "property": "orbital make-up of the electronic states", "method": {"name": "r²SCAN, with Löwdin's projections of the states", "program": "our DFT code", "known_error": "In our tests on 61 crystals, our DFT code and VASP agreed within 0.05 eV on a centre and 1 point on a share nine times in ten, but another choice of orbitals often changes a share by 10 to 60% of itself, and typically moves a centre by 0.1 eV, or by 0.3 for an early metal's d and 0.7 for a metal's p."}, "notes": ["Our DFT code projects the states on free atoms' orbitals, made orthogonal by Löwdin's method, and our own script averages over energy, so counts and shares are approximate.", "A shell's centre is the mean energy of the middle 80% of its filled states, over all its element's atoms, and its marks are the means around their 10% and 90% points. Its count includes its share of the bonds, so a formally empty shell has one too.", "Energies are from the Fermi level, and states are counted down to −12 eV, or −17 for Mo 4d. A shell may have gaps between its marks, so its centre is a mean and needn't be a level. Weight in a distant band can pull a mark far out, and the centre too.", "Densities of states are of both spins, and are converged to about 5%, except beside narrow peaks and in dips. Those at the Fermi level are averaged over about 0.1 eV, so beside a steep edge they take in its tail.", "The rest of the states lies in shells that aren't named, such as most elements' outer s, or in no orbital, as between the atoms. Most metals' empty p shells aren't projected on, so their neighbours' counts and shares take in part of that weight.", "These states are calculated without spin–orbit coupling, which would split Pt 5d."], "caution": "The crystal's structure or ground state is in some doubt; see the notes after the results.", "values": {"filled_shells": {"Mo 4d": {"electrons_per_atom": 5.2, "centre_eV": -2.69, "lower_mark_eV": -6.0, "upper_mark_eV": -0.6}, "Pt 5d": {"electrons_per_atom": 8.8, "centre_eV": -4.29, "lower_mark_eV": -6.3, "upper_mark_eV": -1.7}}, "states_at_the_fermi_level_per_eV_per_atom": 0.71, "mean_states_per_eV_per_atom_in_ranges_from_the_fermi_level": {"−1.5 to 0 eV": 0.88, "−0.3 to 0 eV": 0.6, "0 to 0.3 eV": 0.7, "0 to 1.5 eV": 0.77}, "shares_at_the_fermi_level_percent": {"Mo 4d": 62, "Pt 5d": 27, "the rest": 11}, "states_at_the_fermi_level_per_eV_per_atom_of_its_element": {"Mo 4d": 0.87, "Pt 5d": 0.38}}, "structure": {"cell": {"a": 4.466, "b": 8.47, "c": 4.828}, "sites": [["Mo", "2a", 0, 0, 0], ["Mo", "4e", 0.5, 0.1681, 0.1487], ["Pt", "2b", 0.5, 0, 0.6433], ["Pt", "4d", 0, 0.1681, 0.4866]], "relaxed_in": "r²SCAN", "starting_structure": "a calculated one from the Alexandria database"}, "ground_state": {"method": "r²SCAN", "program": "our DFT code", "energy_above_hull_meV_per_atom": 77, "magnetic_order": "none"}, "notes_on_the_results": {"notes": ["Within 1.5 eV of the Fermi level the density of states, per eV and atom and averaged over about 0.1 eV, is highest (1.12) at −1.05 eV. Within 1.5 eV of the Fermi level it is lowest (0.52) at −0.30 eV.", "The remaining notes are on the crystal's structure and ground state.", "The crystal lies 77 meV per atom above another structure of this formula, one from the Materials Project in space group Pmma."]}, "run_times": {"this_property": ["Our DFT code, r²SCAN single point with density of states (6 atoms, 648 k-points, 3,840-point k-mesh for the density of states): 34 s on 16 vCPUs (Intel Xeon)."]}}